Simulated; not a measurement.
{"formula": "Li2NpBr6", "space_group": "P-31m", "property": "relaxed structure and formation energy", "method": {"name": "r²SCAN+rVV10", "program": "dft", "known_error": "On compounds of Pa to Cm in our tests, with or without rVV10, it missed over 50 measured formation enthalpies by 0.07 to 0.08 eV per atom and 147 volumes by 2.2% on average."}, "notes": ["A learned potential took the relaxation's first steps, and DFT finished it. No distortion of lower symmetry was looked for, except any that an order of spins or orbitals brings, so the crystal may be unstable against one.", "In our tests the cohesive energies of Th to Cm missed by up to 1 eV per atom.", "The formation energy is relative to bcc Li, α-Np and solid Br₂.", "A partly filled 5f shell has several states in r²SCAN, and a calculation can end in one that is up to 0.1 eV per atom above the lowest, with another gap and another ranking of the magnetic orders.", "The moments on neptunium are the spins alone, without the orbital moment, which opposes the spin and is usually as large or larger. The real moments on neptunium, and their order, may be quite different, or they may vanish.", "Neptunium has no stable isotope, so this crystal is radioactive.", "Its gap is called direct or indirect in the zone of the magnetic cell, which is twice as large as the crystal's primitive cell and folds its bands. r²SCAN puts the filled 5f levels of neptunium too high and the empty ones too low, so the real gap may be much wider than r²SCAN's, as it was by 1.5 to 2 eV in our tests of three dioxides.", "r²SCAN+rVV10 can choose the wrong magnetic order, or give one to a crystal that really has none."], "structure": {"cell": {"a": 6.815, "c": 6.298}, "sites": [["Li", "2c", "1/3", "2/3", 0], ["Np", "1a", 0, 0, 0], ["Br", "6k", 0.3363, 0, 0.2456]], "relaxed_in": "r²SCAN+rVV10", "before_relaxation": {"source": "a calculated one, made by putting other elements into a structure from the Materials Project or the Crystallography Open Database and relaxing it with the learned potential PET-OMat", "space_group": "P-31m", "cell": {"a": 6.934, "c": 6.753}, "sites": [["Li", "2c", "1/3", "2/3", 0], ["Np", "1a", 0, 0, 0], ["Br", "6k", 0.3326, 0, 0.2288]]}}, "values": {"formation_energy_eV_per_atom": -1.696, "cohesive_energy_eV_per_atom": 3.59, "band_gap_eV": 1.73, "gap_is_direct": false, "least_direct_gap_eV": 1.75, "density_g_per_cm3": 4.79, "volume_Å3_per_atom": 28.15, "magnetic_order": "antiferromagnetic", "kind_of_order_is_decided_in_this_method": true, "net_moment_μB_per_formula_unit": 0.0, "dimensions_of_bonding": 2, "is_polar": false, "nearest_neighbours_Å": {"Li–Br": 2.74, "Np–Br": 2.76}, "neighbours": {"Li": "6 Br at 2.74 Å [LiBr₆ octahedron]", "Np": "6 Br at 2.76 Å [NpBr₆ octahedron]", "Br": "2 Li at 2.74 Å and 1 Np at 2.76 Å"}, "shortest_distances_of_other_pairs_Å": {"Li–Li": 3.93, "Li–Np": 3.93}}, "notes_on_the_results": {"notes": ["The lowest orders that were compared lie within 1 meV per magnetic atom of each other, so in this method the crystal would order only below about 10 K, if at all, unless other pairs of spins couple more strongly.", "Through its 6 Br, Li shares edges with 3 Li and 3 Np. Through its 6 Br, Np shares edges with 6 Li.", "The strongest bonds, judged by their lengths, form layers, and the shortest contact between those is Br–Br at 3.90 Å.", "No energy above the hull was calculated in this method.", "The gap can differ in other magnetic orders that lie close in energy.", "The f electrons can settle in several states here, and a plain start needn't reach the lowest. So after a first relaxation and search of the magnetic orders, the DFT code searched for it, on coarse settings and with no symmetry imposed. The r²SCAN+rVV10 structure and order were then found again, starting from that search's orbitals. A lower state may still exist, as in a larger cell. Each search of the orbitals was also tried with a negligible U, of 10⁻⁶ eV, which can change where it ends. The crystal isn't compared with competing phases, since their orbitals weren't searched in that way. The ground state wasn't run with spin–orbit coupling."]}, "run_times": {"relaxation_and_ground_state": ["r²SCAN+rVV10 single point, 13 runs: from 14 s (9 atoms, 4×4×4 k-mesh, light settings) to 2.6 min (9 atoms, 96 k-points, spin-polarised) on 4 vCPUs, summing to 12 min.", "r²SCAN+rVV10 single point, 2 runs (18 atoms, 32 k-points, spin-polarised, light settings): 17 to 18 s each on 16 vCPUs (AMD EPYC).", "r²SCAN+rVV10 relaxation, 5 runs (spin-polarised): from 24 s (9 atoms, 4×4×4 k-mesh, 2 steps) to 3.7 min (9 atoms, 4×4×4 k-mesh, 12 steps) on 16 vCPUs, summing to 6.7 min.", "r²SCAN+rVV10 relaxation, 3 runs (spin-polarised): from 89 s (9 atoms, 150 k-points, 2 steps) to 3.1 min (9 atoms, 4×4×4 k-mesh, 6 steps) on 4 vCPUs (Intel Xeon), summing to 7.0 min.", "r²SCAN+rVV10 search for the lowest filling of the orbitals, 6 runs (12 k-points, spin-polarised, light settings): from 48 s (9 atoms) to 8.8 min (18 atoms) on 4 vCPUs (Intel Xeon), summing to 18 min.", "r²SCAN+rVV10 single point with band energies, 2 runs (18 atoms, 75 k-points, spin-polarised): 90 s (bands at 9 k-points) and 1.9 min (bands at 25 k-points) on 4 vCPUs (Intel Xeon).", "Together these used 4.6 vCPU-hours."]}}